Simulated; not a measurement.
{"formula": "AgBr", "space_group": "Fm-3m", "property": "the optical frequencies, with the atoms that move in each", "method": {"name": "lattice dynamics at Γ, starting from the crystal as relaxed in HSE06+D3", "program": "our DFT code", "run_in": "HSE06+D3", "as_run": ["Our DFT code calculated the vibrations at Γ by perturbation theory in HSE06+D3, for the relaxed crystal."], "in_general": "The harmonic frequencies at the zone centre of the primitive cell are calculated in the ground state's own method and magnetic order, for a metal or an insulator. They leave out the longitudinal shift, anharmonicity and the rest of the zone, so they can't show that a crystal is stable. Against 15 or more crystals' measurements, r²SCAN's and HSE06's highest frequency was typically 2 or 3% off, more if soft. Our DFT code gives the force constants, or VASP the forces on displaced atoms, from which our own scripts take them. The scripts impose the crystal's symmetry and the acoustic sum rule, and find the modes."}, "notes": ["Our DFT code calculated the vibrations at Γ by perturbation theory in HSE06+D3, for the relaxed crystal."], "structure": {"cell": {"a": 5.705}, "sites": [["Ag", "4a", 0, 0, 0], ["Br", "4b", 0.5, 0.5, 0.5]], "relaxed_in": "HSE06+D3", "starting_structure": "a measured one from the Crystallography Open Database"}, "values": {"lowest_optical_vibration_at_Γ_in_cm⁻¹": 90, "highest_vibration_at_Γ_without_the_longitudinal_shift_in_cm⁻¹": 90}, "notes_on_the_results": {"notes": ["Optical vibrations at Γ in cm⁻¹: 90 (×3). Its kinetic energy is 57% Br and 43% Ag. In a polar crystal these are the transverse frequencies.", "Each element's frequency in cm⁻¹, if one of its atoms moved in every primitive cell, all in step, with the other atoms held, as a root mean square over sites and directions: Ag 59 and Br 68. The root mean square of all the frequencies at Γ, with the three acoustic ones as zero, is 64 cm⁻¹."]}, "run_times": {"this_calculation": ["Our DFT code, HSE06+D3 DFPT Γ-point phonons with their ground state (2 atoms, 6×6×6 k-mesh): 39 s on 16 vCPUs (Intel Xeon)."]}}